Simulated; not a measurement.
{"formula": "K3Pb2NpSe6", "space_group": "C2/m", "property": "electric field gradients and quadrupole couplings", "method": {"name": "r²SCAN+rVV10", "program": "dft", "known_error": "In our tests on 74 crystals, none a known magnet or with a U, 83 quadrupole couplings lay typically 10% from the measured ones, but small ones can be far off, and in four salts with nearly degenerate d orbitals Fe's Mössbauer splittings were mostly 1.6 to 3 times too large."}, "notes": ["The gradients are for atoms at rest. Vzz is the tensor's principal value of largest size. A coupling is the size of eQVzz/h, for the isotope's tabulated quadrupole moment Q (Stone, IAEA, INDC(NDS)-0833, 2021). A site's number counts its element's sites in the structure's order.", "Spin–orbit coupling is left out, which can move the gradients at and beside Pb and Np. In our tests it moved some heavy elements' by next to nothing, and Bi's in Bi₂Se₃ by over half.", "We haven't compared a gradient at Pb with measurement, so the known error doesn't cover it.", "The gradients are those of the magnetic state, whose order, uneven filling of the orbitals or slight distortion can give a site a gradient or an asymmetry that the structure's symmetry forbids. Where it makes a site's atoms differ, the largest is given. An NQR line leaves out the hyperfine field of that order, which would split it.", "The remaining notes are on the crystal's structure and ground state.", "A partly filled 5f shell has several states in r²SCAN, and a calculation can end in one that is up to 0.1 eV per atom above the lowest, with another gap and another ranking of the magnetic orders.", "The ground state's moments on neptunium are the spins alone, without the orbital moments that spin–orbit coupling brings. The real moments on neptunium, and their order, may be quite different, or they may vanish.", "r²SCAN+rVV10 can give a metal moments that are too large, or that the real one lacks, and can choose the wrong order."], "caution": "Some of these results are doubtful; see the notes after them.", "structure": {"cell": {"a": 7.483, "b": 12.908, "c": 7.904, "beta": 108.3}, "sites": [["K", "2a", 0, 0, 0], ["K", "4g", 0, 0.3254, 0], ["Pb", "4h", 0, 0.1654, 0.5], ["Np", "2d", 0, 0.5, 0.5], ["Se", "4i", 0.2612, 0, 0.7142], ["Se", "8j", 0.2262, 0.3437, 0.7114]], "relaxed_in": "r²SCAN+rVV10", "starting_structure": "a calculated one from the Alexandria database"}, "values": {"sites": {"K1": {"Vzz_1e21_V_per_m2": -1.65, "asymmetry": 0.24, "Vzz_axis": "at 39° to its shortest bond (to Se)", "isotope": "39K", "quadrupole_coupling_size_MHz": 2.41, "highest_NQR_line_MHz": 1.22}, "K2": {"Vzz_1e21_V_per_m2": -1.26, "asymmetry": 0.07, "Vzz_axis": "at 35° to its shortest bond (to Se)", "isotope": "39K", "quadrupole_coupling_size_MHz": 1.83, "highest_NQR_line_MHz": 0.918}, "Pb": {"Vzz_1e21_V_per_m2": -0.9, "asymmetry": 0.44}, "Np": {"Vzz_1e21_V_per_m2": null}, "Se1": {"Vzz_1e21_V_per_m2": -9.26, "asymmetry": 0.19}, "Se2": {"Vzz_1e21_V_per_m2": -8.94, "asymmetry": 0.61}}}, "ground_state": {"method": "r²SCAN+rVV10", "program": "dft", "energy_above_hull_meV_per_atom": 9, "magnetic_order": "antiferromagnetic"}, "notes_on_the_results": {"notes": ["In 10²¹ V/m², Vzz comes out as +0.99 (asymmetry 0.09) at Np. That isn't given as a value, since the f shell may be partly filled, and this calculation can't be relied on for which of its orbitals are filled.", "At Pb, Se1 and Se2, a coarser mesh of k-points may change the gradient by up to a quarter, or by 0.04 × 10²¹ V/m² where it is small.", "The remaining notes are on the crystal's structure and ground state.", "The ground state's Fermi level lies about 0.3 eV below a gap of about 0.8 eV, with 2 holes between them for every 24 atoms. r²SCAN puts the filled 5f levels of neptunium too high and the empty ones too low, which can close a gap."]}, "run_times": {"this_property": ["r²SCAN+rVV10 single point with electric field gradients, 2 runs (24 atoms, spin-polarised): 3.5 min (144 k-points) and 5.7 min (280 k-points) on 16 vCPUs (Intel Xeon)."]}}